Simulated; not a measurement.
{"formula": "MgAl2O4", "space_group": "Cmcm", "property": "point defect", "of": {"defect": "N on O's site", "site": ["O", "4a", 0, 0, 0]}, "method": {"name": "HSE06 supercell at one k-point, with the atoms held where r²SCAN left them after a search in PBEsol, and corrected for its size", "program": "VASP 6.6.1, with our DFT code for the band gap and the permittivities, and pydefect 0.10.1 for the correction", "known_error": "Only two deep acceptors' levels were checked, which were 0.06 and 0.13 eV deeper than measured."}, "notes": ["Charges from +1 to −1 were calculated, in a supercell of 112 atoms whose images lie 10.7 Å apart. There, at one mean-value k-point, away from Γ, VASP relaxed nine defect structures with PBEsol, and then, with r²SCAN, the best at each charge that the defect held. A relaxation stops, often at its first step in the second functional, once it is predicted to gain under 4 meV more in the first or 8 meV in the second, and that gain is counted. One that runs out of steps may have up to 50 meV left. The size correction (after Kumagai and Oba) uses a static permittivity of 11.5 to 18.4 by axis. Of three sites it is on the one that is lowest at a charge of −1, by 0.77 and 1.48 eV in PBEsol. Its other charges were started only there, and on another site its levels may differ.", "Only the nearest neighbours are listed, so longer bonds may be left out.", "The remaining notes are on the crystal's structure and ground state.", "The gap in r²SCAN is typically 20 to 30% too narrow, by our tests."], "caution": "Some of these results are doubtful; see the notes after them.", "structure": {"cell": {"a": 2.775, "b": 9.17, "c": 9.372}, "sites": [["Mg", "4c", 0, 0.1113, 0.25], ["Al", "8f", 0, 0.3656, 0.0731], ["O", "4a", 0, 0, 0], ["O", "4c", 0, 0.4518, 0.25], ["O", "8f", 0, 0.2699, 0.6101]], "relaxed_in": "r²SCAN", "starting_structure": "a calculated one from the Open Quantum Materials Database"}, "values": {"host_band_gap_eV": 7.12, "stable_charges": [0, -1], "further_charges_may_be_stable": true, "transition_levels": [{"charges": "0/-1", "above_valence_band_eV": 2.2, "below_conduction_band_eV": 4.92}]}, "ground_state": {"method": "r²SCAN", "program": "our DFT code", "energy_above_hull_meV_per_atom": 97, "magnetic_order": "none"}, "notes_on_the_results": {"notes": ["VASP then ran HSE06 on three of the defect's structures and on the perfect cell, with the atoms held. Those are the states that were stable in r²SCAN or might become so, and the hybrid hasn't tested any other charge. The valence-band top is the perfect cell's highest level, moved by r²SCAN's step from its k-point to the true top, and the gap of 7.1 eV is HSE06's by our DFT code.", "The study in r²SCAN has these doubts. At a charge of +1, but for the move of the valence-band top to HSE06's, holes are bound hardly more deeply than in the perfect crystal, if at all, and may lie on the host. So that charge isn't counted. Whether a charge more positive than 0 is stable isn't known, since that turns on an energy that this method can't give. The hybrid ran only on its structures, so a level beside a charge of +1 isn't settled here either.", "As the Fermi level rises through the gap, the defect's charge goes from 0 to −1. (0/−1) lies 2.20 eV above the valence-band top and 4.92 eV below the conduction-band bottom. No positive state was found to be stable in the gap (though the crossing (+1/0) lies only 0.38 eV inside the valence band).", "Counting from the valence-band top, the study from r²SCAN's energies, in the same gap, has (+1/0) at 0.37 eV; (0/−1) at 2.43 eV. Not all of that study's levels are settled.", "At a charge of −1, it has 4 Al at 1.93 Å and 2 Mg at 2.39 Å, where O had 4 Al at 1.98 Å and 2 Mg at 2.56 Å. At a charge of 0, with one unpaired electron and 74% of the atoms' spin on one N, it has 4 Al at 1.99 Å and 2 Mg at 2.63 Å, where O had 4 Al at 1.98 Å and 2 Mg at 2.56 Å.", "At a charge of +1, HSE06 leaves a force of 1.0 eV/Å, net of any in the perfect cell, on an atom of a localised state that misses being stable by 0.38 eV, so that state might gain up to some tenths of an eV by relaxing.", "HSE06 often makes so wide a gap too narrow, by a few tenths of an eV or, in the widest, by over 2 eV, so levels may lie further from one edge or both than is given, and one just inside the true gap may be missed.", "The remaining notes are on the crystal's structure and ground state.", "The crystal lies 97 meV per atom above another structure of this formula, a measured one (COD 9005807) in space group Fd-3m."]}, "run_times": {"this_property": ["Our DFT code, r²SCAN single point (14 atoms, 80 k-points): 6 s on 4 vCPUs (AMD EPYC).", "Our DFT code, HSE06 single point with band energies (14 atoms, 40 k-points, bands at 3 k-points): 22 s on 16 vCPUs (AMD EPYC).", "Our DFT code, r²SCAN single point with band energies (14 atoms, 225 k-points, bands at 4 k-points): 14 s on 4 vCPUs (Intel Xeon).", "Our DFT code, r²SCAN DFPT Γ-point phonons, permittivity and Born charges with their ground state (14 atoms, 80 k-points, further k-points of its own for the field's response): 14 s on 16 vCPUs (AMD EPYC).", "pydefect, finite-size charge corrections, 10 runs: 2 to 3 s each on 4 vCPUs, summing to 22 s.", "Its runs, timed or not, include those on the perfect crystal, and the semilocal search for the defect's structures."]}}